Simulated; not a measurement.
{"formula": "CaBiGaO5", "space_group": "C2/c", "property": "lattice thermal conductivity", "of": {"temperature_K": 300}, "method": {"name": "harmonic phonons by finite displacements in r²SCAN", "program": "Our DFT code for the forces and phonopy 4.13 for the interpolation, with our own scripts for the force constants and sums", "known_error": "In our tests of r²SCAN, 11 of 136 crystals with a measured structure had an imaginary mode, and in 7 crystals whose lowest mode was at 20i to 73i cm⁻¹, VASP's lay within 9 cm⁻¹ of it."}, "notes": ["Wavevectors q are in the reciprocal axes of the conventional cell. After ≡ comes the shortest equivalent one.", "The vibrations are calculated without spin–orbit coupling, which can shift them with such heavy atoms.", "The remaining notes are on the crystal's structure and ground state.", "The gap in r²SCAN is typically 20 to 30% too narrow, by our tests."], "caution": "Some of these results are doubtful; see the notes after them.", "structure": {"cell": {"a": 6.861, "b": 9.309, "c": 7.537, "beta": 114.34}, "sites": [["Ca", "4e", 0, 0.339, 0.25], ["Bi", "4a", 0, 0, 0], ["Ga", "4e", 0, 0.6855, 0.25], ["O", "4e", 0, 0.0924, 0.25], ["O", "8f", 0.1185, 0.2044, 0.6176], ["O", "8f", 0.1801, 0.4461, 0.9244]], "relaxed_in": "r²SCAN", "starting_structure": "a calculated one from the Alexandria database"}, "values": {"conductivity_W_per_m_K": null}, "ground_state": {"method": "r²SCAN", "program": "our DFT code", "energy_above_hull_meV_per_atom": 2, "magnetic_order": "none"}, "notes_on_the_results": {"notes": ["No conductivity was calculated, since the Boltzmann equation needs every phonon to be real.", "There are imaginary modes at 5 of the 6 wavevectors that were calculated. The lowest calculated mode is 65i cm⁻¹ at the zone-boundary point q = (1, 0, 0) ≡ (0, 1, 0). It has 79% of its kinetic energy on Ca and 17% on O, and moves the atoms mostly along c. Ca moves furthest. So the crystal would distort at 0 K, unless zero-point motion prevents it. Heat can make such a structure stable, which harmonic phonons can't show."]}, "run_times": {"this_property": ["Our DFT code, r²SCAN single point (16 atoms, 128 k-points): 22 s on 4 vCPUs (AMD EPYC).", "Our DFT code, r²SCAN single point, 122 runs: from 9 s (16 atoms, 128 k-points) to 34 s (32 atoms, 64 k-points) on 16 vCPUs (AMD EPYC), summing to 43 min.", "Our DFT code, r²SCAN DFPT permittivity and Born charges with their ground state (16 atoms, 84 k-points, further k-points of its own for the field's response): 48 s on 16 vCPUs (AMD EPYC).", "phonopy, phonon spectrum and thermal properties from given force constants (16 atoms): 4 s on 4 vCPUs (AMD EPYC).", "phonopy, phonon density of states from given force constants (16 atoms): 2 s on 4 vCPUs (AMD EPYC).", "Together these used 12 vCPU-hours."]}}